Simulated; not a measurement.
{"formula": "Ca4SbTe3", "space_group": "Pm-3m", "property": "Mössbauer parameters", "of": {"nucleus": "121Sb"}, "method": {"name": "r²SCAN+rVV10", "program": "dft", "known_error": "In our tests its isomer shifts missed 16 measured ones by 0.5 mm/s on average, and its quadrupole couplings missed 83 measured ones of various elements, three of them Sb's, by 10% in the median."}, "notes": ["The parameters are for atoms at rest. Velocities are for the γ ray of 37.13 keV.", "The isomer shift is against InSb, from the density at the nucleus by a straight line that is fitted to the measured shifts of 16 sites. In our tests that line put InSb itself at +0.47 mm/s, and not at zero. How well it ranks similar crystals hasn't been tested.", "The values leave out spin–orbit coupling."], "structure": {"cell": {"a": 6.347}, "sites": [["Ca", "1a", 0, 0, 0], ["Ca", "3c", 0, 0.5, 0.5], ["Sb", "1b", 0.5, 0.5, 0.5], ["Te", "3d", 0.5, 0, 0]], "relaxed_in": "r²SCAN+rVV10", "starting_structure": "a calculated one from the Alexandria database"}, "values": {"sites": {"Sb": {"isomer_shift_mm_per_s": 0.55, "quadrupole_coupling_mm_per_s": 0}}}, "ground_state": {"method": "r²SCAN+rVV10", "program": "dft", "energy_above_hull_meV_per_atom": 105, "magnetic_order": "none"}, "notes_on_the_results": {"notes": ["By Löwdin's projections, Sb's valence shell holds 1.63 s and 4.03 p electrons. These counts move charge from anions to cations, so they compare only between sites with like neighbours, and to about 0.03 electron. In a few test crystals an s electron was worth about −19 mm/s of shift, and a p electron +1.", "The remaining notes are on the crystal's structure and ground state.", "Spin–orbit coupling takes the ground state's density of states at the Fermi level from 0.54 to 0.42 per eV per atom."]}, "run_times": {"this_property": ["r²SCAN+rVV10 single point with electric field gradients (8 atoms, 1,458 k-points): 11 s on 16 vCPUs (Intel Xeon).", "r²SCAN+rVV10 single point with electric field gradients (8 atoms, 686 k-points): 24 s on 4 vCPUs (Intel Xeon).", "r²SCAN+rVV10 single point (8 atoms, 500 k-points): 23 s on 4 vCPUs (Intel Xeon).", "Together these used 6.1 vCPU-minutes."]}}